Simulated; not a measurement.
{"formula": "Cs2ZnRu(CN)6", "space_group": "Fm-3m", "property": "lattice thermal conductivity", "of": {"temperature_K": 300}, "method": {"name": "harmonic phonons by finite displacements in r²SCAN", "program": "Our DFT code for the forces and phonopy 4.13 for the interpolation, with our own scripts for the force constants and sums", "known_error": "In our tests of r²SCAN, 11 of 136 crystals with a measured structure had an imaginary mode, and in 7 crystals whose lowest mode was at 20i to 73i cm⁻¹, VASP's lay within 9 cm⁻¹ of it."}, "notes": ["The remaining notes are on the crystal's structure and ground state.", "The gap in r²SCAN is typically 20 to 30% too narrow, by our tests."], "caution": "Some of these results are doubtful; see the notes after them.", "structure": {"cell": {"a": 10.602}, "sites": [["Cs", "8c", 0.25, 0.25, 0.25], ["Zn", "4a", 0, 0, 0], ["Ru", "4b", 0.5, 0.5, 0.5], ["C", "24e", 0.3102, 0, 0], ["N", "24e", 0.2002, 0, 0]], "relaxed_in": "r²SCAN", "starting_structure": "a calculated one from the Materials Cloud three-dimensional crystals database, as copied in the data set Massive Atomic Diversity"}, "values": {"conductivity_W_per_m_K": null}, "ground_state": {"method": "r²SCAN", "program": "our DFT code", "energy_above_hull_meV_per_atom": 0, "magnetic_order": "none"}, "notes_on_the_results": {"notes": ["No conductivity was calculated, since the Boltzmann equation needs every phonon to be real.", "There are imaginary modes at 3 of the 6 wavevectors that were calculated. The lowest calculated mode is 33i cm⁻¹ at Γ. It has 76% of its kinetic energy on N and 24% on C. N moves furthest. So the crystal would distort at 0 K, unless zero-point motion prevents it. Heat can make such a structure stable, which harmonic phonons can't show."]}, "run_times": {"this_property": ["Our DFT code, r²SCAN single point, 7 runs (16 atoms, 4×4×4 k-mesh): 14 to 31 s each on 4 vCPUs (AMD EPYC), summing to 3.1 min.", "Our DFT code, r²SCAN single point, 30 runs: from 18 s (32 atoms, 32 k-points) to 58 s (64 atoms, 16 k-points) on 16 vCPUs (AMD EPYC), summing to 16 min.", "Our DFT code, r²SCAN DFPT permittivity and Born charges with their ground state (16 atoms, 3×3×3 k-mesh, further k-points of its own for the field's response): 23 s on 4 vCPUs (AMD EPYC).", "phonopy, phonon spectrum and thermal properties from given force constants (16 atoms): 3 s on 4 vCPUs (AMD EPYC).", "phonopy, phonon density of states from given force constants (16 atoms): 4 s on 4 vCPUs (AMD EPYC).", "Together these used 4.5 vCPU-hours."]}}